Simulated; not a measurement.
{"material": "amorphous SiO₂/largely crystalline HfO₂ with an oxide layer of 75% B and 25% Ga", "family": "dipole layers between amorphous silica and largely crystalline hafnia", "design": {"dopant": "B", "codopant": "Ga", "share": 25}, "added_cations_1e14_per_cm2": {"B": 5.44, "Ga": 1.81}, "method": "Learned potentials made this structure. NEP89 quenched the two films, and PET-MAD relaxed them, and then, with every mass set to 25 u, melted the middle of the stack at 5000 K, held it at 3200 K for 4.5 ps, cooled it to 1400 K in 9 ps and then to 100 K, and relaxed it. r²SCAN at 500 eV (PAW, Γ point, dipole correction) then relaxed it for up to 12 steps, towards 0.12 eV/Å. Atoms tagged 0 stayed where the potentials put them, and those tagged 2 moved as one body. The undoped stacks' and crystalline oxides' values were calculated beforehand in the DFT code, with the same PAW files. A threshold shift is the vacuum step of a blank, which is the same stack with a layer of HfO₂, less this stack's.", "check_against_measurements": "This method missed its check: for six elements, differences between mean shifts were 0.32 V off, where 0.25 was allowed and predicting no change gives 0.44. That supports a large change's direction, and not its size. The other quantities are unchecked. No measured shift was compared for B. No measured shift was compared for Ga.", "limits": "There is no silicon channel, gate metal or fixed charge, and the layer was put at the interface by hand. The potentials have no explicit long-range electrostatics. PET-MAD's energies favour large dipoles more than r²SCAN's do, so it probably exaggerates differences between layers. The slab's free faces can set its gap. The melt's height is fixed by an assumed volume for each oxide, which the added thickness mostly repeats.", "note": "This is one small glass. Its step scatters from glass to glass by 0.6 to 1.2 V, depending on the layer, so only the mean of many is a prediction. A state's shares are as the DFT code divides it among the atoms, and another division would give other shares.", "zero_of_the_shifts": "The blank only adds HfO₂ to HfO₂, which should shift nothing, yet its vacuum step lies 0.26 ± 0.05 V from that of the stack with no layer, for an unknown cause. So the zero of these shifts is unsure by about that much, and those from the blank were mostly more negative than the measured ones.", "threshold_shift_of_all_cells_V": {"mean": 0.026, "standard_error": 0.08, "cells": 128, "mean_from_the_stack_with_no_layer": 0.29}, "r2SCAN": {"vacuum_step_hafnia_less_silica_eV": -2.481, "slab_gap_eV": 3.641, "highest_filled_state_shares": {"O": 0.94, "Si": 0.0, "Hf": 0.02, "Ga": 0.0, "B": 0.03}, "lowest_empty_state_shares": {"O": 0.41, "Si": 0.0, "Hf": 0.59, "Ga": 0.0, "B": 0.0}, "threshold_shift_V": 0.837, "largest_force_left_eV_per_angstrom": 0.105, "dopants": {"B": {"effective_coordination_number": 2.98, "oxygen_bond_angstrom": 1.371, "share_of_its_oxygens_on_Si": 0.2, "share_of_its_oxygens_on_Hf": 0.33}, "Ga": {"effective_coordination_number": 3.35, "oxygen_bond_angstrom": 1.805, "share_of_its_oxygens_on_Si": 0.14, "share_of_its_oxygens_on_Hf": 0.29}}, "Si_O_Si_bridges": 46, "oxygens_on_one_Si": 4, "O_O_bonds": 0}, "structure_from_the_learned_potentials": {"cell_angstrom": [10.5, 10.5, 29.0], "elements": "O Si Si O O Si Si O O Si O O Si O O O O O Si O O O O O O O O O Si O O Si O O O Si Si O O O Si O O O Si O O Si O O Si Si Si O Si O O O O Si O O Si Si Si O Si Si O O O O O O Hf O Hf Hf O O O O Hf Hf O Hf O O O O O O Hf Hf O O Hf Hf O O Hf O O Hf Hf O O O O Hf Hf O O Hf O O Hf O O O O O Hf O O Hf O Hf O Hf O O O O Hf O O O Hf O O O O Hf O O O O Ga O O O O B B B B Ga B O O O B O", "tags": "01110100000101101000111101010101000000001111011110100011100101011101100111221122212122111222121122112212222111121121112212121211122222121122112111111111111111111111", "positions_angstrom": [[0.079, 10.281, 7.85], [8.429, 1.857, 10.741], [5.939, 6.071, 9.998], [1.056, 3.605, 10.0], [1.404, 2.57, 7.646], [6.851, 3.605, 9.223], [5.028, 10.358, 7.214], [2.867, 2.865, 5.536], [10.083, 4.404, 7.869], [9.795, 4.608, 6.258], [2.537, 8.238, 8.618], [8.231, 3.283, 10.022], [1.362, 2.436, 6.024], [8.185, 7.899, 11.561], [4.414, 1.026, 10.764], [9.0, 10.304, 5.69], [6.395, 7.559, 9.547], [5.268, 10.115, 8.793], [1.043, 3.939, 8.446], [8.203, 4.44, 5.907], [8.472, 9.276, 9.432], [6.591, 5.83, 11.509], [0.967, 2.288, 12.255], [0.735, 9.093, 10.349], [4.459, 1.349, 6.91], [10.484, 10.348, 12.668], [0.972, 0.906, 5.634], [6.206, 9.475, 11.129], [0.024, 10.211, 6.212], [2.96, 3.906, 16.006], [4.045, 9.175, 6.681], [4.647, 2.533, 11.362], [6.815, 3.069, 7.69], [0.403, 8.743, 5.691], [2.076, 5.134, 8.051], [9.358, 0.05, 8.902], [3.682, 5.298, 8.273], [0.218, 3.483, 5.497], [10.279, 6.094, 5.808], [7.656, 1.917, 5.571], [8.001, 6.403, 12.154], [2.422, 9.528, 12.426], [0.49, 7.646, 12.527], [3.247, 3.318, 11.46], [0.621, 7.326, 6.431], [4.351, 5.64, 9.773], [6.23, 0.941, 15.464], [5.688, 0.21, 10.235], [7.036, 1.122, 10.344], [2.228, 7.192, 6.22], [0.893, 9.153, 12.009], [4.264, 2.882, 6.382], [7.805, 0.562, 6.436], [8.265, 0.832, 7.981], [10.267, 1.449, 12.95], [5.608, 3.268, 10.255], [6.804, 5.184, 8.972], [6.435, 10.212, 6.431], [4.238, 3.925, 7.639], [0.416, 6.217, 11.726], [4.31, 6.599, 7.519], [1.026, 6.551, 10.249], [3.308, 7.849, 7.229], [1.648, 3.543, 11.51], [1.108, 7.863, 9.305], [9.701, 1.061, 10.091], [7.058, 3.302, 6.119], [7.352, 8.569, 10.376], [4.191, 9.948, 13.994], [5.545, 3.432, 5.502], [0.199, 7.421, 8.015], [8.811, 1.89, 12.306], [9.718, 7.222, 19.785], [4.762, 5.214, 17.732], [4.219, 3.7, 21.977], [0.337, 3.702, 23.451], [5.734, 8.887, 19.432], [3.158, 7.34, 18.05], [5.635, 5.455, 21.494], [3.105, 5.45, 21.689], [2.779, 0.198, 23.5], [9.463, 8.998, 17.829], [6.883, 1.949, 23.077], [0.734, 5.478, 19.407], [8.356, 5.45, 21.689], [6.884, 8.948, 23.077], [2.021, 1.847, 17.817], [1.739, 0.183, 19.746], [9.894, 5.464, 17.862], [8.028, 7.198, 23.501], [5.588, 3.703, 23.449], [5.632, 1.952, 21.492], [3.176, 3.648, 17.966], [1.634, 8.947, 23.079], [4.507, 9.076, 17.926], [1.942, 9.052, 17.827], [1.634, 5.448, 23.08], [4.22, 7.2, 21.978], [7.086, 3.578, 19.419], [10.175, 1.872, 14.512], [1.634, 1.949, 23.077], [0.338, 0.202, 23.451], [7.251, 1.895, 17.408], [9.471, 3.7, 21.977], [9.47, 7.201, 21.977], [0.337, 7.204, 23.453], [0.383, 1.953, 21.494], [9.786, 1.86, 17.949], [3.38, 7.248, 16.127], [8.61, 7.037, 17.851], [5.953, 5.334, 19.353], [3.106, 8.949, 21.689], [6.153, 6.25, 15.088], [8.717, 3.7, 17.919], [8.029, 0.198, 23.5], [9.782, 3.705, 19.768], [8.612, 0.286, 18.138], [4.558, 3.713, 19.81], [2.778, 7.196, 23.502], [3.105, 1.951, 21.688], [6.963, 0.063, 19.232], [8.356, 8.95, 21.689], [3.154, 0.208, 18.294], [2.78, 3.699, 23.503], [6.996, 7.346, 19.067], [9.469, 0.2, 21.976], [4.481, 0.228, 19.895], [5.843, 1.958, 19.336], [9.678, 0.178, 19.84], [4.219, 0.2, 21.976], [5.587, 0.204, 23.45], [0.385, 5.454, 21.495], [8.356, 1.951, 21.687], [5.587, 7.203, 23.453], [0.546, 8.926, 19.373], [0.384, 8.953, 21.493], [8.05, 6.525, 13.744], [2.209, 5.516, 18.008], [6.884, 5.448, 23.079], [5.634, 8.953, 21.494], [4.522, 7.124, 19.769], [7.339, 5.278, 17.637], [8.03, 3.698, 23.502], [0.699, 1.976, 19.412], [2.242, 5.773, 14.661], [6.068, 3.275, 15.808], [5.282, 2.281, 12.836], [9.378, 5.657, 11.705], [5.925, 4.992, 16.297], [1.736, 7.303, 19.644], [1.308, 4.957, 12.217], [3.112, 7.801, 13.837], [9.255, 3.496, 16.009], [3.265, 9.102, 13.442], [10.261, 3.11, 15.182], [2.025, 4.548, 15.246], [6.493, 2.064, 16.192], [5.165, 0.935, 14.008], [7.427, 6.718, 14.942], [0.835, 3.92, 14.958], [8.108, 7.319, 15.971], [1.808, 3.666, 19.575], [2.947, 6.931, 14.894], [4.505, 1.89, 17.895]]}, "structure_after_r2SCAN": {"cell_angstrom": [10.5, 10.5, 29.0], "elements": "O Si Si O O Si Si O O Si O O Si O O O O O Si O O O O O O O O O Si O O Si O O O Si Si O O O Si O O O Si O O Si O O Si Si Si O Si O O O O Si O O Si Si Si O Si Si O O O O O O Hf O Hf Hf O O O O Hf Hf O Hf O O O O O O Hf Hf O O Hf Hf O O Hf O O Hf Hf O O O O Hf Hf O O Hf O O Hf O O O O O Hf O O Hf O Hf O Hf O O O O Hf O O O Hf O O O O Hf O O O O Ga O O O O B B B B Ga B O O O B O", "tags": "01110100000101101000111101010101000000001111011110100011100101011101100111221122212122111222121122112212222111121121112212121211122222121122112111111111111111111111", "positions_angstrom": [[0.079, 10.281, 7.85], [8.425, 1.875, 10.723], [5.907, 6.087, 9.989], [1.055, 3.578, 9.992], [1.404, 2.57, 7.646], [6.835, 3.624, 9.213], [5.028, 10.358, 7.214], [2.867, 2.865, 5.536], [10.083, 4.404, 7.869], [9.795, 4.608, 6.258], [2.537, 8.238, 8.618], [8.212, 3.308, 10.025], [1.362, 2.436, 6.024], [8.123, 7.914, 11.606], [4.383, 1.037, 10.723], [9.0, 10.304, 5.69], [6.366, 7.582, 9.576], [5.268, 10.115, 8.793], [1.043, 3.939, 8.446], [8.203, 4.44, 5.907], [8.466, 9.289, 9.471], [6.547, 5.825, 11.494], [1.001, 2.233, 12.232], [0.72, 9.062, 10.341], [4.459, 1.349, 6.91], [10.481, 10.3, 12.645], [0.972, 0.906, 5.634], [6.185, 9.515, 11.148], [0.024, 10.211, 6.212], [2.914, 3.631, 15.889], [4.045, 9.175, 6.681], [4.629, 2.535, 11.332], [6.815, 3.069, 7.69], [0.403, 8.743, 5.691], [2.076, 5.134, 8.051], [9.358, 0.05, 8.902], [3.682, 5.298, 8.273], [0.218, 3.483, 5.497], [10.279, 6.094, 5.808], [7.656, 1.917, 5.571], [7.947, 6.396, 12.138], [2.407, 9.432, 12.413], [0.456, 7.599, 12.52], [3.244, 3.338, 11.474], [0.621, 7.326, 6.431], [4.324, 5.647, 9.776], [6.197, 0.75, 15.331], [5.678, 0.232, 10.22], [7.023, 1.145, 10.35], [2.228, 7.192, 6.22], [0.873, 9.096, 11.99], [4.264, 2.882, 6.382], [7.805, 0.562, 6.436], [8.265, 0.832, 7.981], [10.282, 1.402, 12.898], [5.586, 3.279, 10.236], [6.772, 5.204, 8.959], [6.435, 10.212, 6.431], [4.238, 3.925, 7.639], [0.37, 6.183, 11.693], [4.31, 6.599, 7.519], [1.019, 6.527, 10.239], [3.308, 7.849, 7.229], [1.639, 3.518, 11.495], [1.112, 7.842, 9.296], [9.697, 1.081, 10.075], [7.058, 3.302, 6.119], [7.325, 8.594, 10.401], [4.272, 9.735, 13.856], [5.545, 3.432, 5.502], [0.199, 7.421, 8.015], [8.832, 1.888, 12.286], [9.567, 7.001, 19.674], [4.595, 5.054, 17.61], [4.066, 3.466, 21.848], [0.184, 3.468, 23.323], [5.579, 8.667, 19.307], [3.007, 7.106, 17.905], [5.482, 5.221, 21.365], [2.952, 5.216, 21.56], [2.626, -0.036, 23.371], [9.327, 8.774, 17.719], [6.73, 1.715, 22.949], [0.576, 5.257, 19.273], [8.203, 5.216, 21.561], [6.731, 8.714, 22.949], [1.875, 1.631, 17.717], [1.58, -0.045, 19.624], [9.721, 5.262, 17.755], [7.875, 6.964, 23.372], [5.435, 3.469, 23.32], [5.479, 1.718, 21.363], [3.032, 3.42, 17.861], [1.481, 8.713, 22.95], [4.355, 8.843, 17.806], [1.785, 8.831, 17.707], [1.48, 5.214, 22.951], [4.067, 6.966, 21.85], [6.917, 3.371, 19.304], [10.216, 1.79, 14.47], [1.48, 1.715, 22.949], [0.185, -0.032, 23.322], [7.122, 1.704, 17.308], [9.318, 3.466, 21.849], [9.317, 6.967, 21.849], [0.184, 6.97, 23.325], [0.23, 1.719, 21.365], [9.639, 1.635, 17.818], [3.214, 7.09, 15.984], [8.438, 6.828, 17.752], [5.795, 5.13, 19.229], [2.953, 8.715, 21.561], [5.981, 6.044, 14.95], [8.558, 3.486, 17.79], [7.876, -0.036, 23.371], [9.622, 3.473, 19.641], [8.469, 0.057, 17.995], [4.396, 3.492, 19.668], [2.625, 6.962, 23.373], [2.952, 1.717, 21.56], [6.808, -0.171, 19.071], [8.202, 8.716, 21.56], [2.995, -0.024, 18.174], [2.626, 3.465, 23.374], [6.841, 7.116, 18.987], [9.316, -0.034, 21.847], [4.326, -0.007, 19.768], [5.702, 1.736, 19.203], [9.513, -0.041, 19.709], [4.066, -0.034, 21.848], [5.434, -0.03, 23.321], [0.232, 5.22, 21.366], [8.203, 1.717, 21.559], [5.434, 6.969, 23.324], [0.395, 8.7, 19.24], [0.231, 8.719, 21.365], [7.958, 6.457, 13.734], [2.034, 5.279, 17.854], [6.731, 5.214, 22.95], [5.481, 8.719, 21.366], [4.362, 6.903, 19.653], [7.177, 5.072, 17.511], [7.876, 3.464, 23.373], [0.539, 1.756, 19.285], [2.418, 5.489, 14.462], [5.944, 3.079, 15.72], [5.264, 2.212, 12.803], [9.32, 5.667, 11.664], [5.75, 4.791, 16.164], [1.584, 7.073, 19.499], [1.219, 4.906, 12.202], [3.166, 7.6, 13.671], [9.138, 3.348, 15.899], [3.3, 8.923, 13.334], [10.208, 3.027, 15.122], [2.037, 4.345, 15.121], [6.39, 1.87, 16.08], [5.163, 0.772, 13.849], [7.228, 6.6, 14.875], [0.744, 3.906, 14.96], [7.812, 7.24, 15.945], [1.647, 3.45, 19.456], [2.959, 6.724, 14.709], [4.37, 1.652, 17.772]]}, "run_times": ["melt and quench of 2 cells with the learned potential PET-MAD, 64 runs (164 atoms): 2,203 to 5,410 s each on 4 vCPUs (AMD EPYC, Intel Xeon).", "r²SCAN relaxation, 128 runs (164 atoms): 99 to 746 s each on 16 vCPUs (AMD EPYC, Intel Xeon).", "HSE06 single point, 4 runs (164 atoms): 382 to 985 s each on 16 vCPUs (AMD EPYC, Intel Xeon)."]}